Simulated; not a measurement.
{"formula": "La2Au2Si3", "space_group": "Cmcm", "property": "orbital make-up of the electronic states", "method": {"name": "r²SCAN, with Löwdin's projections of the states", "program": "our DFT code", "known_error": "In our tests on 61 crystals, our DFT code and VASP agreed within 0.05 eV on a centre and 1 point on a share nine times in ten, but another choice of orbitals often changes a share by 10 to 60% of itself, and typically moves a centre by 0.1 eV, or by 0.3 for an early metal's d and 0.7 for a metal's p."}, "notes": ["Our DFT code projects the states on free atoms' orbitals, made orthogonal by Löwdin's method, and our own script averages over energy, so counts and shares are approximate.", "A shell's centre is the mean energy of the middle 80% of its filled states, over all its element's atoms, and its marks are the means around their 10% and 90% points. Its count includes its share of the bonds, so a formally empty shell has one too.", "Energies are from the Fermi level, and states are counted down to −12 eV, or −17 for La 5d and Si 3p. A shell may have gaps between its marks, so its centre is a mean and needn't be a level. Weight in a distant band can pull a mark far out, and the centre too.", "Densities of states are of both spins, and are converged to about 5%, except beside narrow peaks and in dips. Those at the Fermi level are averaged over about 0.1 eV, so beside a steep edge they take in its tail.", "The rest of the states lies in shells that aren't named, such as most elements' outer s, or in no orbital, as between the atoms. Most metals' empty p shells aren't projected on, so their neighbours' counts and shares take in part of that weight.", "The d shell of La is wide enough to take in part of the neighbours' states, so its weight in the filled states and at the Fermi level can be too high.", "The f shell of La is empty in the free atom, so its count is mixed in from other states, and its weight in the filled states and at the Fermi level depends much on the projection.", "These states are calculated without spin–orbit coupling, which would split Au 5d."], "structure": {"cell": {"a": 4.548, "b": 18.678, "c": 6.997}, "sites": [["La", "4c", 0, 0.0523, 0.25], ["La", "4c", 0, 0.8428, 0.25], ["Au", "8f", 0, 0.3179, 0.5521], ["Si", "4c", 0, 0.2233, 0.25], ["Si", "8f", 0, 0.4445, 0.0789]], "relaxed_in": "r²SCAN", "starting_structure": "a calculated one from the Alexandria database"}, "values": {"filled_shells": {"La 5d": {"electrons_per_atom": 2.3, "centre_eV": -2.88, "lower_mark_eV": -7.9, "upper_mark_eV": -0.6}, "La 4f": {"electrons_per_atom": 0.2, "centre_eV": -2.3, "lower_mark_eV": -6.2, "upper_mark_eV": -0.4}, "Au 5d": {"electrons_per_atom": 9.5, "centre_eV": -5.35, "lower_mark_eV": -6.6, "upper_mark_eV": -3.6}, "Si 3p": {"electrons_per_atom": 2.9, "centre_eV": -3.42, "lower_mark_eV": -7.0, "upper_mark_eV": -1.1}}, "states_at_the_fermi_level_per_eV_per_atom": 0.24, "mean_states_per_eV_per_atom_in_ranges_from_the_fermi_level": {"−1.5 to 0 eV": 0.38, "−0.3 to 0 eV": 0.18, "0 to 0.3 eV": 0.3, "0 to 1.5 eV": 0.52}, "shares_at_the_fermi_level_percent": {"La 5d": 40, "Si 3p": 28, "La 4f": 9, "Au 5d": 8, "the rest": 14}, "states_at_the_fermi_level_per_eV_per_atom_of_its_element": {"La 5d": 0.34, "La 4f": 0.08, "Au 5d": 0.071, "Si 3p": 0.16}}, "ground_state": {"method": "r²SCAN", "program": "our DFT code", "energy_above_hull_meV_per_atom": 88, "magnetic_order": "none"}, "notes_on_the_results": {"notes": ["Within 1.5 eV of the Fermi level the density of states, per eV and atom and averaged over about 0.1 eV, is highest (0.71) at +1.15 eV. Within 1.5 eV of the Fermi level it is lowest (0.17) at −0.15 eV."]}, "run_times": {"this_property": ["Our DFT code, r²SCAN single point with density of states (14 atoms, 320 k-points, 2,250-point k-mesh for the density of states): 61 s on 16 vCPUs (AMD EPYC)."]}}